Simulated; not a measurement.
{"series": "Loss of OEt from Mg(OEt)Z as a radical, in the gas", "what_changes": "the ligand Z, which stays", "about": "These values are gathered from the members' own records, and the series may have further members that aren't given here. A pair of members is compared in the methods that have both. The methods disagree on it if two put it in opposite orders, each by more than any stated margin, and it's otherwise too close to tell if one is within that margin. Signs are counted likewise. A percentage is null where the mean size is within the margin. Agreement between methods doesn't show that they're right.", "quantities": [{"quantity": "the reaction's enthalpy at 298 K, in kJ/mol", "methods_and_checks": ["Single points, in Gaussian bases, on PBE0-D3(BJ) structures, with shared vibrational and spin–orbit terms. CCSD(T) is in a triple-zeta basis, with MP2's correction to quadruple zeta. A member may never have been made. The check that follows covers only the members that are marked as within it. On 36 measured main-group bond enthalpies (nearly all to H, halogens or alkyls, and none of them to Ga or In), ωB97M-V is off by a mean of 10 kJ/mol (3.1%), and passes the marks that were set beforehand."], "members": [{"member": "MgCp(OEt) (Z = Cp)", "ωB97M-V": 396.5, "PBE0-D3(BJ)": 366.5, "r²SCAN-D4": 367.8, "ωB97M(2)": 383.8, "CCSD(T)": 403.3}, {"member": "MgCl(OEt) (Z = Cl)", "ωB97M-V": 390.8, "PBE0-D3(BJ)": 361.8, "r²SCAN-D4": 363.6, "ωB97M(2)": 380.0, "CCSD(T)": 400.9}, {"member": "Mg(OEt)2 (Z = OEt, ethoxo)", "ωB97M-V": 391.5, "PBE0-D3(BJ)": 361.2, "r²SCAN-D4": 361.6, "ωB97M(2)": 378.0, "CCSD(T)": 401.0}], "agreement": {"margin": 4.0, "all methods": {"on_each_member's_sign": {"agree": 3, "disagree": 0}, "on_each_pair's_order": {"agree": 0, "disagree": 0, "too_close_to_tell": 3}}, "PBE0-D3(BJ) against ωB97M-V": {"on_each_member's_sign": {"agree": 3, "disagree": 0}, "on_each_pair's_order": {"agree": 2, "disagree": 0, "too_close_to_tell": 1}, "mean_difference": -29.8, "mean_absolute_difference_as_percent_of_the_mean_size": 7.6, "mean_absolute_difference_in_changes_between_members_as_percent_of_their_mean_size": null}, "r²SCAN-D4 against ωB97M-V": {"on_each_member's_sign": {"agree": 3, "disagree": 0}, "on_each_pair's_order": {"agree": 2, "disagree": 0, "too_close_to_tell": 1}, "mean_difference": -28.6, "mean_absolute_difference_as_percent_of_the_mean_size": 7.3, "mean_absolute_difference_in_changes_between_members_as_percent_of_their_mean_size": null}, "ωB97M(2) against ωB97M-V": {"on_each_member's_sign": {"agree": 3, "disagree": 0}, "on_each_pair's_order": {"agree": 1, "disagree": 0, "too_close_to_tell": 2}, "mean_difference": -12.3, "mean_absolute_difference_as_percent_of_the_mean_size": 3.1, "mean_absolute_difference_in_changes_between_members_as_percent_of_their_mean_size": null}, "CCSD(T) against ωB97M-V": {"on_each_member's_sign": {"agree": 3, "disagree": 0}, "on_each_pair's_order": {"agree": 0, "disagree": 0, "too_close_to_tell": 3}, "mean_difference": 8.8, "mean_absolute_difference_as_percent_of_the_mean_size": 2.2, "mean_absolute_difference_in_changes_between_members_as_percent_of_their_mean_size": null}}}, {"quantity": "the length of the bond that breaks, in Å", "methods_and_checks": ["Relaxed in PBE0-D3(BJ), in the DFT code. On 33 measured gas-phase bond lengths, PBE0-D3(BJ) is off by a mean of 0.009 Å (0.5%), and passes the marks that were set beforehand."], "members": [{"member": "MgCp(OEt) (Z = Cp)", "PBE0-D3(BJ)": 1.768}, {"member": "MgCl(OEt) (Z = Cl)", "PBE0-D3(BJ)": 1.751}, {"member": "Mg(OEt)2 (Z = OEt, ethoxo)", "PBE0-D3(BJ)": 1.758}]}]}